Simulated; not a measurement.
{"formula": "KY(SeO3)2", "space_group": "Pnma", "property": "dielectric response", "method": {"name": "r²SCAN perturbation theory, at 0 K", "program": "dft", "known_error": "In our tests against measurements, in r²SCAN, electronic permittivities of main-group and closed-shell compounds were typically 4% too high (65 crystals), and static ones under 20 were 4% off (85, mostly measured at room temperature)."}, "notes": ["The indices and the reflectance, at normal incidence, hold well below the gap and above the vibrations, and the polarisability is by Clausius and Mossotti's relation. A single permittivity is a mean over directions, and the single index and the reflectance follow from the mean electronic permittivity. The principal indices are listed lowest first, and the birefringence is their spread.", "Tensors have x along a and y in the plane of a and b, and a Born tensor is that of the atom at its site's listed position, with a row for each direction of the field. An element's sites are numbered in the structure's order.", "The listed frequencies are harmonic, at Γ and transverse, with each degenerate set given once. Stability away from Γ wasn't calculated.", "The remaining notes are on the crystal's structure and ground state.", "The gap in r²SCAN is typically 20 to 30% too narrow, by our tests."], "structure": {"cell": {"a": 13.432, "b": 5.737, "c": 8.705}, "sites": [["K", "4c", 0.1245, 0.25, 0.0053], ["Y", "4c", 0.4027, 0.25, 0.1925], ["Se", "4c", 0.2057, 0.25, 0.4885], ["Se", "4c", 0.4313, 0.25, 0.7802], ["O", "4c", 0.3255, 0.25, 0.4247], ["O", "4c", 0.475, 0.25, 0.9623], ["O", "8d", 0.0057, 0.5206, 0.2029], ["O", "8d", 0.2085, 0.0186, 0.6101]], "relaxed_in": "r²SCAN", "starting_structure": "a measured one from the Crystallography Open Database"}, "values": {"static_permittivity": 8.51, "electronic_permittivity": 2.96, "ionic_permittivity": 5.54, "refractive_index": 1.72, "principal_refractive_indices": [1.674, 1.71, 1.778], "birefringence": 0.105, "reflectance_below_the_gap": 0.07, "electronic_polarisability_Å3_per_formula_unit": 15.8, "static_permittivity_tensor": [[6.67, 0, 0], [0, 10.8, 0], [0, 0, 8.02]], "electronic_permittivity_tensor": [[2.8, 0, 0], [0, 3.16, 0], [0, 0, 2.93]], "born_charges_e": [{"site": "K", "mean": 1.23, "tensor": [[1.19, 0, -0.02], [0, 1.24, 0], [-0.01, 0, 1.27]]}, {"site": "Y", "mean": 4.18, "tensor": [[3.83, 0, -0.36], [0, 4.64, 0], [-0.28, 0, 4.08]]}, {"site": "Se1", "mean": 2.61, "tensor": [[2.6, 0, -0.84], [0, 3.12, 0], [-1.06, 0, 2.11]]}, {"site": "Se2", "mean": 2.5, "tensor": [[1.58, 0, -0.35], [0, 3.1, 0], [0.11, 0, 2.82]]}, {"site": "O1", "mean": -1.88, "tensor": [[-2.49, 0, 0.81], [0, -1.04, 0], [1.46, 0, -2.1]]}, {"site": "O2", "mean": -1.64, "tensor": [[-1.14, 0, 0.48], [0, -0.95, 0], [-0.3, 0, -2.83]]}, {"site": "O3", "mean": -1.75, "tensor": [[-1.51, -0.61, 0.03], [-1.2, -2.49, -0.19], [-0.22, -0.33, -1.26]]}, {"site": "O4", "mean": -1.75, "tensor": [[-1.28, -0.59, 0.35], [-0.4, -2.57, 1.17], [0.14, 0.71, -1.41]]}], "infrared_active_frequencies_cm-1": [54, 56, 58, 82, 91, 97, 110, 113, 116, 125, 126, 132, 140, 141, 159, 176, 177, 199, 208, 217, 243, 246, 269, 273, 283, 358, 361, 370, 396, 398, 399, 448, 475, 486, 487, 705, 718, 720, 721, 768, 815, 842, 849, 853, 857], "permittivity_that_each_adds": [0.06, 0.67, 0.42, 0.17, 0.04, 0.0, 0.14, 0.12, 0.13, 0.24, 0.05, 0.02, 0.0, 0.0, 0.47, 0.29, 0.0, 0.02, 0.27, 0.26, 0.48, 0.0, 0.25, 0.0, 0.32, 0.09, 0.0, 0.0, 0.0, 0.01, 0.04, 0.19, 0.05, 0.0, 0.0, 0.32, 0.06, 0.1, 0.14, 0.05, 0.02, 0.01, 0.0, 0.0, 0.02], "other_optical_frequencies_cm-1": [45, 46, 48, 52, 57, 64, 69, 76, 80, 81, 88, 99, 102, 107, 107, 110, 110, 123, 125, 126, 129, 129, 131, 140, 141, 148, 148, 150, 154, 162, 175, 175, 188, 195, 199, 206, 218, 243, 253, 269, 269, 286, 288, 289, 357, 358, 364, 381, 382, 394, 397, 397, 406, 413, 453, 463, 482, 491, 704, 710, 713, 720, 721, 722, 723, 757, 759, 793, 831, 843, 859, 861], "highest_polar_longitudinal_frequency_cm-1": 878}, "ground_state": {"method": "r²SCAN", "program": "dft", "energy_above_hull_meV_per_atom": 0, "magnetic_order": "none"}, "notes_on_the_results": {"notes": ["Of the 5.54 that the ions add to the mean permittivity, 0.67 comes from the vibration at 56 cm⁻¹ (kinetic energy 68% O and 31% Se), 0.48 from that at 243 cm⁻¹ (40% O, 40% Y and 20% Se) and 0.47 from that at 159 cm⁻¹ (64% O, 14% Se, 12% Y and 11% K). The polar vibrations' mean frequency, weighted by what each adds and taken over inverse squares, is 107 cm⁻¹.", "The lowest optical vibration's kinetic energy is 46% Se, 28% Y and 22% O, and the highest one's 90% O and 10% Se.", "The structure's symmetry forbids piezoelectricity."]}, "run_times": {"this_property": ["r²SCAN DFPT Γ-point phonons, permittivity and Born charges with their ground state (40 atoms, 16 k-points, further k-points of its own for the field's response): 3.1 min on 16 vCPUs (Intel Xeon)."]}}